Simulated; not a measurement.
{"formula": "Ba2AuHfSe5", "space_group": "Cmc2_1", "property": "Bader charges", "method": {"name": "r²SCAN+rVV10, with Bader's analysis of the density", "program": "our DFT code", "known_error": "In our tests on over 100 crystals, our DFT code's and VASP's mean charges of an element differed by 0.01 e in the median, and by about 0.3 e at most, in perchlorates, where our DFT code's match a calculation with all the electrons."}, "notes": ["Sites are numbered by element in the order of the structure's list, and are given only where an element's atoms differ by 0.05 e or more.", "A Bader charge is not an oxidation state: in a salt it's usually smaller, and in an alloy it also counts how the atoms share the space.", "Our own script averages the atoms' charges, and gives any maximum of the density on a bond between two like atoms of a non-metal or metalloid to those atoms.", "Electrons between the atoms, as in an electride, count as an atom's unless the density has a maximum there.", "The values leave out spin–orbit coupling."], "structure": {"cell": {"a": 4.019, "b": 19.348, "c": 12.936}, "sites": [["Ba", "4a", 0, 0.123, 0], ["Ba", "4a", 0, 0.1235, 0.3904], ["Au", "4a", 0, 0.4598, 0.1147], ["Hf", "4a", 0, 0.2155, 0.6954], ["Se", "4a", 0, 0.0726, 0.7209], ["Se", "4a", 0, 0.291, 0.0547], ["Se", "4a", 0, 0.2924, 0.334], ["Se", "4a", 0, 0.3494, 0.6962], ["Se", "4a", 0, 0.498, 0.4363]], "relaxed_in": "r²SCAN+rVV10", "starting_structure": "a calculated one from the Alexandria database"}, "values": {"mean_charges_e": {"Ba": 1.44, "Au": -0.04, "Hf": 2.11, "Se": -0.99}, "charges_of_unlike_sites_e": {"Se1": -0.5, "Se2": -1.19, "Se3": -1.17, "Se4": -1.22, "Se5": -0.87}, "mean_basin_volumes_Å3": {"Ba": 26.3, "Au": 26.6, "Hf": 13.7, "Se": 31.7}}, "ground_state": {"method": "r²SCAN+rVV10", "program": "our DFT code", "energy_above_hull_meV_per_atom": 77, "magnetic_order": "none"}, "run_times": {"this_property": ["Our DFT code, r²SCAN+rVV10 single point with Bader charges (18 atoms, 180 k-points): 56 s on 16 vCPUs (AMD EPYC)."]}}